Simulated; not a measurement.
{"formula": "C8H9NO6", "space_group": "P-1", "property": "orbital make-up of the electronic states", "method": {"name": "r²SCAN+rVV10, with Löwdin's projections of the states", "program": "our DFT code", "known_error": "In our tests on 61 crystals, our DFT code and VASP agreed within 0.05 eV on a centre and 1 point on a share nine times in ten, but another choice of orbitals often changes a share by 10 to 60% of itself, and typically moves a centre by 0.1 eV, or by 0.3 for an early metal's d and 0.7 for a metal's p."}, "notes": ["Our DFT code projects the states on free atoms' orbitals, made orthogonal by Löwdin's method, and our own script averages over energy, so counts and shares are approximate.", "A shell's centre is the mean energy of the middle 80% of its filled states, over all its element's atoms, and its marks are the means around their 10% and 90% points. Its count includes its share of the bonds, so a formally empty shell has one too.", "Energies are from the valence-band top, and states are counted down to −12 eV. A shell may have gaps between its marks, so its centre is a mean and needn't be a level. Weight in a distant band can pull a mark far out, and the centre too.", "The shares of the highest filled and the lowest empty state are means over any states that are degenerate with them. Those within 0.3 eV can differ, since a flatter band nearby can outweigh that state.", "The rest of the states lies in shells that aren't named, such as most elements' outer s, or in no orbital, as between the atoms.", "The remaining notes are on the crystal's structure and ground state.", "In a crystal of molecules, the gap in r²SCAN+rVV10 was typically 35 to 45% narrower than by G₀W₀ in our tests."], "caution": "Some of these results are doubtful; see the notes after them.", "structure": {"cell": {"a": 5.784, "b": 6.619, "c": 12.403, "alpha": 75.63, "beta": 80.53, "gamma": 68.13}, "sites": [["C", "2i", 0.0166, 0.2907, 0.359], ["C", "2i", 0.0348, 0.4801, 0.2816], ["C", "2i", 0.146, 0.2109, 0.453], ["C", "2i", 0.184, 0.766, 0.9588], ["C", "2i", 0.1855, 0.5817, 0.3019], ["C", "2i", 0.302, 0.3174, 0.4727], ["C", "2i", 0.4315, 0.964, 0.811], ["C", "2i", 0.4419, 0.7587, 0.9035], ["H", "2i", 0.0668, 0.4534, 0.7923], ["H", "2i", 0.1007, 0.7922, 0.6573], ["H", "2i", 0.1278, 0.2364, 0.0701], ["H", "2i", 0.1374, 0.0646, 0.5136], ["H", "2i", 0.2125, 0.7274, 0.2472], ["H", "2i", 0.3811, 0.0869, 0.6541], ["H", "2i", 0.4212, 0.5832, 0.4095], ["H", "2i", 0.4852, 0.1958, 0.9545], ["H", "2i", 0.5169, 0.6142, 0.864], ["O", "2i", 0.0368, 0.7642, 0.8893], ["O", "2i", 0.1309, 0.7701, 0.0571], ["O", "2i", 0.361, 0.9573, 0.7177], ["O", "2i", 0.3967, 0.2701, 0.0167], ["O", "2i", 0.429, 0.2565, 0.5572], ["O", "2i", 0.4942, 0.1121, 0.825], ["N", "2i", 0.3145, 0.4993, 0.394]], "relaxed_in": "r²SCAN+rVV10", "starting_structure": "a measured one from the Crystallography Open Database"}, "values": {"filled_shells": {"C 2p": {"electrons_per_atom": 2.5, "centre_eV": -5.75, "lower_mark_eV": -10.1, "upper_mark_eV": -1.7}, "H 1s": {"electrons_per_atom": 0.6, "centre_eV": -6.88, "lower_mark_eV": -11.0, "upper_mark_eV": -3.6}, "O 2p": {"electrons_per_atom": 4.7, "centre_eV": -4.38, "lower_mark_eV": -8.9, "upper_mark_eV": -1.5}, "N 2p": {"electrons_per_atom": 3.6, "centre_eV": -6.65, "lower_mark_eV": -11.3, "upper_mark_eV": -2.0}}, "shares_within_0.3_eV_of_the_valence_band_top_percent": {"C 2p": 59, "O 2p": 30, "N 2p": 9, "the rest": 1}, "shares_within_0.3_eV_of_the_conduction_band_bottom_percent": {"C 2p": 72, "N 2p": 18, "O 2p": 4, "H 1s": 1, "the rest": 6}, "shares_of_the_highest_filled_state_percent": {"C 2p": 58, "O 2p": 31, "N 2p": 10, "the rest": 1}, "shares_of_the_lowest_empty_state_percent": {"C 2p": 72, "N 2p": 19, "O 2p": 2, "the rest": 6}}, "ground_state": {"method": "r²SCAN+rVV10", "program": "our DFT code", "energy_above_hull_meV_per_atom": 171, "magnetic_order": "none"}, "notes_on_the_results": {"notes": ["What a shell has below the lowest energy that is counted, as in the 2s bands of N, O and F, is left out, so its count can be short. That limit may run through a band here, so the marks and centres of C 2p, H 1s and N 2p may depend on it.", "The remaining notes are on the crystal's structure and ground state.", "Its volume ends 8% smaller than in the measured structure from which it began. The calculation leaves out thermal and zero-point expansion."]}, "run_times": {"this_property": ["Our DFT code, r²SCAN+rVV10 single point with density of states (48 atoms, 60 k-points, 495-point k-mesh for the density of states): 2.1 min on 16 vCPUs (AMD EPYC)."]}}